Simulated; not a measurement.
{"formula": "Ba7Sr4Ca", "space_group": "C2/m", "property": "surface energy and work function", "of": {"face": "(3 1 0)", "termination": "Ba7Sr4Ca, with Ba7Sr4Ca at 3.46 Å beneath it as cut"}, "method": {"name": "r²SCAN on a slab", "program": "dft", "known_error": "In our r²SCAN tests on four faces of Fe and Ni, work functions were 0.25 to 1.0 eV too low, and Fe's mean surface energy matched measurement; other magnets' are untested."}, "notes": ["The slab was started in the crystal's magnetic order, and no other was tried at the face.", "The surface stress is rough: in our test on one face of a metal, it went from 0.8 to 1.9 N/m with the mesh and the thickness.", "The slab is bare and stoichiometric. A learned potential (PET-OMat) chose its cut and starting positions, from which r²SCAN relaxed it. A reconstruction may have been missed, and no other thickness was tried."], "caution": "Some of these results are doubtful; see the notes after them.", "values": {"surface_energy_J_per_m2": 0.35, "work_function_eV": 2.5, "tensile_surface_stress_averaged_over_directions_N_per_m": 0.0, "outer_atoms_move_out_from_slab_middle_A": {"Sr": {"least": -0.2, "greatest": -0.09}, "Ba": {"least": -0.14, "greatest": 0.14}, "Ca": -0.41}}, "structure": {"cell": {"a": 11.919, "b": 7.077, "c": 17.304, "beta": 92.98}, "sites": [["Ba", "2a", 0, 0, 0], ["Ba", "4i", 0.0037, 0, 0.2571], ["Ba", "4i", 0.335, 0, 0.4233], ["Ba", "4i", 0.3385, 0, 0.1674], ["Sr", "4i", 0.328, 0, 0.9166], ["Sr", "4i", 0.3292, 0, 0.6695], ["Ca", "2c", 0, 0, 0.5]], "relaxed_in": "r²SCAN", "starting_structure": "a calculated one from the Alexandria database", "slab": {"atoms": 96, "thickness_A": 13.8, "surface_cell": {"a": 21.41, "b": 20.9, "gamma": 109.8}}}, "ground_state": {"method": "r²SCAN", "program": "dft", "energy_above_hull_meV_per_atom": 11, "magnetic_order": "antiferromagnetic"}, "notes_on_the_results": {"notes": ["The atoms of so soft a crystal can stay where the learned potential left them, with forces under the limit, so the outer atoms' moves are unsure.", "The cut breaks 9.5 Ba–Sr (4.22 to 4.84 Å), 6.6 Ba–Ba (4.30 to 5.04 Å) and 1.9 Ba–Ca (4.23 to 4.27 Å) bonds per nm², for the two new faces together.", "The remaining notes are on the crystal's structure and ground state.", "The crystal's relaxation began in space group P-3m1 with 12 atoms in the primitive cell, and didn't keep that symmetry.", "DFT often gives a metal weak moments that the real one lacks, so this one's may not be real."]}, "run_times": {"this_property": ["The learned potential PET-OMat, first guess at the structure, which DFT may not use (24 atoms): 11 s on 4 vCPUs (AMD EPYC).", "The learned potential PET-OMat, screening and relaxations of candidate slabs, 4 runs: from 15 s (at most 140 atoms) to 5.4 min (at most 96 atoms, 16 faces) on 16 vCPUs, summing to 8.0 min.", "r²SCAN relaxation in a fixed cell, 4 runs (96 atoms, spin-polarised, cell with vacuum): from 11 min (4 k-points, 5 steps) to 50 min (6 k-points, 9 steps) on 32 vCPUs, summing to 2.1 h.", "r²SCAN single point, 3 runs (96 atoms, spin-polarised, cell with vacuum): from 10 min (10 k-points) to 20 min (8 k-points) on 32 vCPUs, summing to 48 min.", "r²SCAN single point, 2 runs (24 atoms, spin-polarised): 1.7 h (152 k-points) and 2.4 h (171 k-points) on 16 vCPUs (Intel Xeon).", "r²SCAN single point, unfinished (24 atoms, 190 k-points, spin-polarised): 5.0 h on 16 vCPUs (Intel Xeon).", "Together these used 241 vCPU-hours.", "These runs were for 3 cuts of its faces together."]}}